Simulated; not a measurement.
{"material": "amorphous SiO₂/largely crystalline HfO₂ with an oxide layer of 50% Lu and 50% Sr", "family": "dipole layers between amorphous silica and largely crystalline hafnia", "design": {"dopant": "Sr", "codopant": "Lu", "share": 50}, "added_cations_1e14_per_cm2": {"Lu": 3.63, "Sr": 3.63}, "method": "Learned potentials made this structure. NEP89 quenched the two films, and PET-MAD relaxed them, and then, with every mass set to 25 u, melted the middle of the stack at 5000 K, held it at 3200 K for 4.5 ps, cooled it to 1400 K in 9 ps and then to 100 K, and relaxed it. r²SCAN at 500 eV (PAW, Γ point, dipole correction) then relaxed it for up to 12 steps, towards 0.12 eV/Å. Atoms tagged 0 stayed where the potentials put them, and those tagged 2 moved as one body. The undoped stacks' and crystalline oxides' values were calculated beforehand in the DFT code, with the same PAW files. A threshold shift is the vacuum step of a blank, which is the same stack with a layer of HfO₂, less this stack's.", "check_against_measurements": "This method missed its check: for six elements, differences between mean shifts were 0.32 V off, where 0.25 was allowed and predicting no change gives 0.44. That supports a large change's direction, and not its size. The other quantities are unchecked. No measured shift was compared for Lu. Measured with Sr alone, in other stacks: the most negative of five caps of unknown dose (Kirsch et al., Applied Physics Letters, 2008), whose shifts were 0.25 to 0.6 V in size (Sivasubramani et al., VLSI Symposium 2007).", "limits": "There is no silicon channel, gate metal or fixed charge, and the layer was put at the interface by hand. The potentials have no explicit long-range electrostatics. PET-MAD's energies favour large dipoles more than r²SCAN's do, so it probably exaggerates differences between layers. The slab's free faces can set its gap. The melt's height is fixed by an assumed volume for each oxide, which the added thickness mostly repeats.", "note": "This is one small glass. Its step scatters from glass to glass by 0.6 to 1.2 V, depending on the layer, so only the mean of many is a prediction. A state's shares are as the DFT code divides it among the atoms, and another division would give other shares.", "zero_of_the_shifts": "The blank only adds HfO₂ to HfO₂, which should shift nothing, yet its vacuum step lies 0.26 ± 0.05 V from that of the stack with no layer, for an unknown cause. So the zero of these shifts is unsure by about that much, and those from the blank were mostly more negative than the measured ones.", "threshold_shift_of_all_cells_V": {"mean": -0.801, "standard_error": 0.08, "cells": 128, "mean_from_the_stack_with_no_layer": -0.537}, "r2SCAN": {"vacuum_step_hafnia_less_silica_eV": -2.191, "slab_gap_eV": 3.859, "highest_filled_state_shares": {"O": 0.91, "Si": 0.03, "Hf": 0.0, "Sr": 0.0, "Lu": 0.06}, "lowest_empty_state_shares": {"O": 0.38, "Si": 0.0, "Hf": 0.61, "Sr": 0.0, "Lu": 0.0}, "threshold_shift_V": 0.489, "largest_force_left_eV_per_angstrom": 0.045, "dopants": {"Lu": {"effective_coordination_number": 5.47, "oxygen_bond_angstrom": 2.22, "share_of_its_oxygens_on_Si": 0.55, "share_of_its_oxygens_on_Hf": 0.45}, "Sr": {"effective_coordination_number": 5.21, "oxygen_bond_angstrom": 2.543, "share_of_its_oxygens_on_Si": 0.53, "share_of_its_oxygens_on_Hf": 0.53}}, "Si_O_Si_bridges": 41, "oxygens_on_one_Si": 14, "O_O_bonds": 0}, "structure_from_the_learned_potentials": {"cell_angstrom": [10.5, 10.5, 29.0], "elements": "O O O O O Si Si Si Si O Si Si O O O O O O O O Si Si O O Si Si O O O O Si O O Si Si O O Si O O Si Si Si Si O Si O O O O O O Si Si O O O Si O O O O O Si O O O O O Si O O Hf O Hf Hf Hf Hf O O O O O O O O O O O Hf O O O O O O O O O O O O O O Hf Hf Hf O O O O O Hf Hf Hf O O O O O Hf Hf Hf Hf Hf Hf O Hf O Hf Hf O O O O O Hf Hf O O Hf O O O O Sr Lu Lu Sr O O Lu O O Sr Lu O O Sr O O O", "tags": "011010011110010011100101011000111100001111111011100001110000000000111001221111211121211221222121121212211212212121211212122122221122111121222112111111111111111111", "positions_angstrom": [[1.5, 6.109, 8.639], [3.09, 1.599, 14.503], [1.838, 0.012, 11.618], [9.453, 1.032, 5.312], [0.015, 3.086, 16.227], [4.208, 8.184, 6.317], [9.647, 2.476, 6.107], [0.921, 4.439, 16.049], [2.147, 9.031, 10.943], [3.663, 9.254, 10.384], [6.98, 4.059, 9.551], [3.072, 6.487, 8.505], [7.533, 4.379, 8.008], [0.011, 5.737, 15.807], [8.498, 3.562, 5.693], [2.8, 2.696, 7.631], [2.138, 1.752, 9.821], [2.058, 2.613, 12.41], [8.2, 3.318, 10.397], [9.347, 2.106, 7.67], [7.524, 4.675, 6.422], [2.832, 3.035, 13.803], [7.769, 8.031, 7.75], [6.442, 5.203, 10.525], [6.704, 9.218, 7.78], [0.301, 7.159, 9.042], [6.678, 3.225, 12.676], [3.265, 4.152, 5.547], [8.193, 6.123, 6.037], [9.105, 8.671, 5.51], [2.529, 1.458, 11.354], [0.986, 6.113, 13.078], [9.132, 0.549, 9.816], [7.036, 8.436, 12.299], [9.963, 10.041, 5.823], [0.976, 9.902, 5.304], [5.645, 8.907, 6.595], [2.952, 1.328, 8.496], [8.491, 1.444, 12.206], [5.777, 2.906, 9.449], [8.149, 3.078, 12.026], [4.833, 8.143, 10.16], [8.091, 0.386, 11.031], [2.329, 6.949, 13.37], [9.849, 6.552, 10.162], [2.338, 2.895, 6.074], [8.106, 9.328, 11.433], [3.944, 6.787, 9.872], [2.3, 7.74, 14.808], [3.351, 7.867, 7.67], [0.69, 3.065, 5.942], [9.98, 10.101, 7.445], [4.397, 5.188, 6.185], [5.276, 1.488, 10.01], [5.856, 8.854, 9.131], [6.312, 5.426, 14.668], [5.934, 4.643, 5.982], [2.359, 10.478, 5.919], [3.961, 5.355, 7.753], [3.424, 9.337, 5.497], [2.252, 0.192, 7.551], [2.692, 1.472, 5.324], [4.458, 0.77, 8.759], [8.807, 7.499, 6.644], [10.143, 7.243, 7.507], [4.354, 6.725, 5.57], [1.119, 8.468, 9.779], [9.109, 4.111, 12.818], [6.523, 0.689, 10.65], [9.003, 0.622, 8.227], [7.481, 0.161, 7.797], [2.294, 8.065, 12.191], [3.936, 4.958, 23.267], [5.086, 3.206, 23.692], [8.114, 8.262, 19.465], [5.379, 3.274, 18.247], [3.173, 8.571, 16.34], [6.104, 10.254, 17.647], [10.336, 3.216, 23.696], [9.63, 1.301, 18.445], [9.23, 3.264, 19.967], [1.454, 3.256, 20.004], [2.644, 3.214, 23.643], [1.896, 1.948, 17.848], [5.406, 4.958, 21.878], [9.216, 6.589, 19.741], [6.634, 4.971, 17.989], [5.405, 8.459, 21.876], [10.332, 10.215, 23.691], [3.295, 1.249, 16.472], [7.89, 10.214, 23.642], [7.932, 8.463, 21.684], [5.407, 1.461, 21.873], [4.365, 1.118, 18.377], [2.641, 10.211, 23.639], [1.938, 10.208, 19.958], [9.336, 4.71, 17.958], [2.685, 1.466, 21.684], [3.979, 3.308, 19.731], [2.683, 8.465, 21.679], [6.831, 1.766, 17.939], [5.083, 10.21, 23.689], [5.081, 6.708, 23.691], [3.961, 6.641, 19.833], [5.332, 6.748, 18.35], [1.271, 10.216, 22.166], [2.805, 1.566, 19.589], [7.934, 4.962, 21.686], [10.332, 6.712, 23.692], [4.313, 8.781, 18.412], [7.889, 6.716, 23.642], [1.943, 7.802, 17.736], [6.525, 3.21, 22.166], [8.017, 1.639, 19.578], [1.274, 3.216, 22.168], [4.728, 7.126, 16.352], [6.7, 6.701, 20.011], [7.936, 1.465, 21.685], [7.144, 10.206, 19.745], [7.893, 3.214, 23.643], [2.786, 4.978, 19.447], [3.934, 8.459, 23.264], [9.184, 8.463, 23.27], [8.066, 4.94, 19.544], [6.52, 6.71, 22.167], [9.187, 4.962, 23.27], [2.64, 6.715, 23.635], [3.939, 1.46, 23.267], [1.439, 6.61, 19.957], [0.079, 3.083, 18.403], [6.522, 10.211, 22.166], [0.155, 8.465, 21.88], [4.134, 5.053, 17.858], [6.692, 3.239, 20.032], [4.672, 2.939, 16.368], [7.487, 10.174, 16.321], [9.188, 1.465, 23.271], [2.709, 8.318, 19.549], [0.157, 1.469, 21.88], [2.685, 4.96, 21.682], [1.27, 6.714, 22.163], [4.657, 10.195, 16.117], [2.006, 10.215, 16.35], [0.155, 4.964, 21.878], [6.409, 9.376, 13.438], [10.024, 10.382, 16.647], [9.658, 6.063, 12.158], [5.638, 5.208, 12.554], [5.602, 1.193, 13.626], [3.772, 6.177, 13.428], [5.758, 7.782, 11.464], [0.085, 6.639, 18.03], [7.879, 7.167, 12.896], [4.206, 1.507, 11.318], [8.356, 4.326, 15.507], [4.392, 5.097, 15.441], [6.797, 8.188, 17.908], [2.143, 4.07, 14.969], [6.854, 7.932, 15.291], [4.265, 3.694, 13.554], [9.549, 8.541, 18.108], [1.499, 4.706, 17.648]]}, "structure_after_r2SCAN": {"cell_angstrom": [10.5, 10.5, 29.0], "elements": "O O O O O Si Si Si Si O Si Si O O O O O O O O Si Si O O Si Si O O O O Si O O Si Si O O Si O O Si Si Si Si O Si O O O O O O Si Si O O O Si O O O O O Si O O O O O Si O O Hf O Hf Hf Hf Hf O O O O O O O O O O O Hf O O O O O O O O O O O O O O Hf Hf Hf O O O O O Hf Hf Hf O O O O O Hf Hf Hf Hf Hf Hf O Hf O Hf Hf O O O O O Hf Hf O O Hf O O O O Sr Lu Lu Sr O O Lu O O Sr Lu O O Sr O O O", "tags": "011010011110010011100101011000111100001111111011100001110000000000111001221111211121211221222121121212211212212121211212122122221122111121222112111111111111111111", "positions_angstrom": [[1.5, 6.109, 8.639], [2.769, 1.409, 14.269], [1.771, -0.062, 11.591], [9.453, 1.032, 5.312], [-0.285, 2.876, 15.931], [4.208, 8.184, 6.317], [9.647, 2.476, 6.107], [0.616, 4.23, 15.815], [2.09, 8.976, 10.898], [3.637, 9.207, 10.421], [6.99, 4.02, 9.532], [3.072, 6.487, 8.505], [7.533, 4.379, 8.008], [-0.286, 5.536, 15.585], [8.498, 3.562, 5.693], [2.8, 2.696, 7.631], [2.044, 1.678, 9.761], [1.84, 2.574, 12.23], [8.172, 3.22, 10.378], [9.347, 2.106, 7.67], [7.524, 4.675, 6.422], [2.587, 2.889, 13.639], [7.769, 8.031, 7.75], [6.529, 5.184, 10.524], [6.704, 9.218, 7.78], [0.288, 7.148, 9.018], [6.544, 3.044, 12.595], [3.265, 4.152, 5.547], [8.193, 6.123, 6.037], [9.105, 8.671, 5.51], [2.422, 1.386, 11.282], [0.88, 5.83, 12.794], [9.114, 0.527, 9.814], [7.022, 8.378, 12.244], [9.963, 10.041, 5.823], [0.976, 9.902, 5.304], [5.645, 8.907, 6.595], [2.952, 1.328, 8.496], [8.459, 1.336, 12.206], [5.736, 2.914, 9.483], [8.046, 2.939, 11.996], [4.822, 8.125, 10.146], [8.051, 0.314, 11.002], [2.156, 6.719, 13.155], [9.788, 6.544, 10.089], [2.338, 2.895, 6.074], [8.082, 9.248, 11.354], [3.947, 6.758, 9.868], [2.016, 7.402, 14.631], [3.351, 7.867, 7.67], [0.69, 3.065, 5.942], [9.98, 10.101, 7.445], [4.397, 5.188, 6.185], [5.242, 1.479, 10.024], [5.838, 8.854, 9.125], [6.059, 5.253, 14.47], [5.934, 4.643, 5.982], [2.359, 10.478, 5.919], [3.961, 5.355, 7.753], [3.424, 9.337, 5.497], [2.252, 0.192, 7.551], [2.692, 1.472, 5.324], [4.458, 0.77, 8.759], [8.807, 7.499, 6.644], [10.143, 7.243, 7.507], [4.354, 6.725, 5.57], [1.081, 8.472, 9.709], [8.95, 3.982, 12.827], [6.484, 0.658, 10.646], [9.003, 0.622, 8.227], [7.481, 0.161, 7.797], [2.134, 7.95, 12.104], [3.541, 4.642, 22.997], [4.691, 2.891, 23.422], [7.726, 7.968, 19.208], [4.998, 2.98, 18.02], [2.825, 8.307, 16.126], [5.714, 9.972, 17.44], [9.94, 2.9, 23.426], [9.241, 1.015, 18.115], [8.852, 2.958, 19.68], [1.05, 2.938, 19.736], [2.248, 2.898, 23.373], [1.52, 1.663, 17.573], [5.011, 4.642, 21.608], [8.817, 6.288, 19.482], [6.237, 4.686, 17.744], [5.01, 8.144, 21.606], [9.937, 9.899, 23.421], [2.928, 0.967, 16.21], [7.495, 9.898, 23.371], [7.537, 8.148, 21.414], [5.012, 1.145, 21.603], [3.972, 0.816, 18.139], [2.246, 9.895, 23.368], [1.524, 9.905, 19.702], [8.95, 4.419, 17.683], [2.29, 1.15, 21.414], [3.577, 3.003, 19.48], [2.288, 8.149, 21.409], [6.435, 1.47, 17.712], [4.688, 9.894, 23.418], [4.685, 6.392, 23.421], [3.559, 6.347, 19.594], [4.946, 6.457, 18.135], [0.876, 9.9, 21.896], [2.401, 1.263, 19.318], [7.539, 4.646, 21.416], [9.936, 6.396, 23.422], [3.927, 8.508, 18.202], [7.494, 6.401, 23.372], [1.545, 7.548, 17.488], [6.129, 2.894, 21.896], [7.654, 1.334, 19.301], [0.879, 2.901, 21.898], [4.387, 6.87, 16.15], [6.311, 6.399, 19.76], [7.54, 1.15, 21.415], [6.756, 9.906, 19.513], [7.498, 2.898, 23.373], [2.4, 4.676, 19.198], [3.538, 8.143, 22.994], [8.789, 8.147, 22.999], [7.686, 4.636, 19.272], [6.125, 6.394, 21.897], [8.792, 4.646, 23.0], [2.244, 6.399, 23.364], [3.544, 1.144, 22.997], [1.04, 6.308, 19.698], [-0.298, 2.785, 18.107], [6.127, 9.895, 21.896], [-0.24, 8.149, 21.609], [3.752, 4.765, 17.622], [6.312, 2.933, 19.773], [4.355, 2.642, 16.13], [7.124, 9.919, 16.155], [8.792, 1.149, 23.0], [2.31, 8.022, 19.294], [-0.238, 1.153, 21.61], [2.29, 4.644, 21.412], [0.874, 6.398, 21.893], [4.3, 9.921, 15.881], [1.655, 9.943, 16.058], [-0.24, 4.648, 21.607], [6.363, 9.328, 13.351], [9.647, 10.041, 16.324], [9.48, 5.916, 12.021], [5.436, 5.0, 12.403], [5.385, 1.036, 13.579], [3.611, 5.995, 13.222], [5.748, 7.72, 11.425], [-0.291, 6.36, 17.793], [7.861, 7.14, 12.898], [4.109, 1.472, 11.28], [8.075, 4.133, 15.227], [4.136, 4.867, 15.259], [6.405, 7.902, 17.681], [1.903, 3.911, 14.8], [6.521, 7.698, 15.107], [4.052, 3.492, 13.421], [9.155, 8.253, 17.855], [1.135, 4.439, 17.43]]}, "run_times": ["melt and quench of 2 cells with the learned potential PET-MAD, 64 runs (162 atoms): 1,963 to 6,374 s each on 4 vCPUs (AMD EPYC, Intel Xeon).", "r²SCAN relaxation, 128 runs (162 atoms): 132 to 959 s each on 16 vCPUs (AMD EPYC, Intel Xeon).", "HSE06 single point, 4 runs (162 atoms): 443 to 1,154 s each on 16 vCPUs (AMD EPYC, Intel Xeon)."]}